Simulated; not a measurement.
{"formula": "Rb2LaReN4", "space_group": "I-4", "property": "phonon spectrum", "method": {"name": "harmonic phonons by finite displacements in r²SCAN", "program": "Our DFT code for the forces and phonopy 4.13 for the interpolation, with our own scripts for the force constants and sums", "known_error": "In our tests of r²SCAN, 11 of 136 crystals with a measured structure had an imaginary mode, and in 7 crystals whose lowest mode was at 20i to 73i cm⁻¹, VASP's lay within 9 cm⁻¹ of it."}, "notes": ["The force constants are from frozen waves at 4 distinct wavevectors, on a superlattice that is at least 12 Å across.", "The LO–TO splitting is from Born charges and ε∞ found by perturbation theory in our DFT code with r²SCAN.", "The zone's boundary is listed only where a wave doubles the cell.", "The dispersion's lines are in the reciprocal axes of the conventional cell, and run from Γ up to the wave that doubles the primitive cell. A point with * is interpolated, which is least sure for the lowest branches, and can make a real mode imaginary. At ζ = 0 the longitudinal modes have their shift for that direction.", "A negative frequency is an imaginary one.", "Wavevectors q are in the reciprocal axes of the conventional cell.", "The values leave out spin–orbit coupling.", "The remaining notes are on the crystal's structure and ground state.", "The gap in r²SCAN is typically 20 to 30% too narrow, by our tests."], "caution": "Some of these results are doubtful; see the notes after them.", "structure": {"cell": {"a": 6.351, "c": 8.517}, "sites": [["Rb", "2a", 0, 0, 0], ["Rb", "2c", 0, 0.5, 0.25], ["La", "2b", 0, 0, 0.5], ["Re", "2d", 0, 0.5, 0.75], ["N", "8g", 0.1294, 0.3007, 0.631]], "relaxed_in": "r²SCAN", "starting_structure": "a calculated one from the Alexandria database"}, "values": {"has_imaginary_modes": true, "most_imaginary_frequency_cm-1": -70, "most_imaginary_at": "q = (0, 0, 1)", "highest_frequency_cm-1": 973, "optical_frequencies_at_gamma_cm-1": [-34, -34, 39, 78, 79, 79, 116, 116, 139, 186, 186, 329, 340, 358, 425, 425, 442, 729, 729, 737, 972], "frequencies_at_zone_boundary_cm-1": {"q = (0, 0, 1)": [-70, -70, -12, 33, 53, 53, 73, 73, 100, 109, 112, 112, 189, 189, 297, 328, 376, 421, 421, 492, 733, 733, 876, 969], "q = (1/2, 0, 1/2)": [-48, -24, 35, 39, 58, 61, 71, 86, 94, 106, 114, 139, 180, 196, 312, 330, 347, 431, 434, 473, 739, 744, 861, 969], "q = (1/2, 1/2, 0)": [-47, -27, 12, 51, 56, 66, 68, 71, 83, 96, 128, 149, 175, 199, 305, 337, 350, 436, 442, 460, 747, 752, 869, 966]}, "dispersion_cm-1": {"(ζ, 0, 0)": {"ζ = 0": [-34, -21, 0, 0, 0, 39, 78, 79, 82, 116, 117, 139, 186, 214, 329, 340, 358, 425, 442, 448, 729, 737, 858, 972], "ζ = 1/4*": [-41, -38, 28, 42, 47, 58, 70, 77, 92, 105, 114, 148, 188, 203, 328, 334, 347, 432, 439, 454, 733, 740, 860, 972], "ζ = 1/2*": [-55, -41, 32, 50, 57, 63, 73, 80, 89, 103, 111, 145, 181, 202, 313, 330, 347, 428, 440, 467, 736, 752, 862, 971], "ζ = 3/4*": [-65, -50, -18, 40, 53, 61, 70, 73, 93, 100, 114, 127, 186, 196, 301, 328, 364, 423, 431, 483, 734, 746, 869, 969], "ζ = 1": [-70, -70, -12, 33, 53, 53, 73, 73, 100, 109, 112, 112, 189, 189, 297, 328, 376, 421, 421, 492, 733, 733, 876, 969]}, "(ζ, ζ, 0)": {"ζ = 0": [-34, -21, 0, 0, 0, 39, 78, 79, 82, 116, 117, 139, 186, 214, 329, 340, 358, 425, 442, 448, 729, 737, 858, 972], "ζ = 1/8*": [-30, -24, 20, 27, 31, 48, 69, 80, 90, 111, 112, 143, 186, 209, 329, 338, 351, 430, 442, 449, 732, 738, 859, 972], "ζ = 1/4*": [-24, -22, 27, 44, 48, 59, 62, 76, 97, 103, 110, 145, 187, 201, 320, 339, 343, 435, 442, 454, 740, 742, 862, 972], "ζ = 3/8*": [-35, -26, 14, 53, 57, 61, 70, 72, 83, 100, 123, 145, 181, 198, 309, 338, 346, 436, 442, 459, 745, 749, 866, 968], "ζ = 1/2": [-47, -27, 12, 51, 56, 66, 68, 71, 83, 96, 128, 149, 175, 199, 305, 337, 350, 436, 442, 460, 747, 752, 869, 966]}, "(0, 0, ζ)": {"ζ = 0": [-34, -34, 0, 0, 0, 57, 79, 79, 82, 116, 116, 163, 186, 186, 331, 340, 358, 425, 425, 456, 729, 729, 866, 972], "ζ = 1/4*": [-36, -36, 16, 16, 20, 57, 73, 73, 78, 117, 117, 156, 185, 185, 323, 338, 362, 425, 425, 464, 729, 729, 867, 970], "ζ = 1/2*": [-50, -50, 32, 38, 38, 57, 65, 65, 69, 116, 116, 140, 186, 186, 310, 334, 368, 424, 424, 478, 730, 730, 870, 968], "ζ = 3/4*": [-64, -64, 23, 41, 50, 50, 67, 67, 84, 114, 114, 123, 188, 188, 300, 330, 374, 422, 422, 488, 732, 732, 874, 968], "ζ = 1": [-70, -70, -12, 33, 53, 53, 73, 73, 100, 109, 112, 112, 189, 189, 297, 328, 376, 421, 421, 492, 733, 733, 876, 969]}}, "density_of_states": {"bin_width_cm-1": 50, "percent_of_modes": [8, 22, 11, 8, 0, 0, 11, 2, 8, 4, 0, 0, 0, 0, 7, 1, 0, 4, 0, 4], "percent_imaginary": 8.6}, "mean_frequency_cm-1": null, "zero_point_energy_meV_per_atom": null, "vibrational_entropy_J_per_K_mol_atoms": null, "isochoric_heat_capacity_J_per_K_mol_atoms": null}, "ground_state": {"method": "r²SCAN", "program": "our DFT code", "energy_above_hull_meV_per_atom": 0, "magnetic_order": "none"}, "notes_on_the_results": {"notes": ["There are imaginary modes at 4 of the 4 wavevectors that were calculated. The lowest calculated mode is 70i cm⁻¹ at the zone-boundary point q = (0, 0, 1). It has 62% of its kinetic energy on N, 20% on La and 12% on Rb. N moves furthest. So the crystal would distort at 0 K, unless zero-point motion prevents it. Heat can make such a structure stable, which harmonic phonons can't show.", "The optical frequencies at Γ are without the shift of the longitudinal modes, which takes none above the highest.", "The sums over the modes don't count as values, since they need every mode to be real. With every imaginary mode, which is 8.6% of all, taken as a real one of the same size, the sums over the zone give a mean frequency of 287 cm⁻¹, a zero-point energy of 53.3 meV per atom, and at 298 K an entropy of 33.7 and a heat capacity of 20.2 J/(K·mol of atoms). The lowest gap in the spectrum runs from 163 to 175 cm⁻¹."]}, "run_times": {"this_property": ["Our DFT code, r²SCAN single point, 15 runs (8 atoms, 128 k-points): 11 to 40 s each on 4 vCPUs, summing to 6.6 min.", "Our DFT code, r²SCAN single point, 44 runs (16 atoms, 64 k-points): 7 to 22 s each on 16 vCPUs, summing to 8.6 min.", "Our DFT code, r²SCAN DFPT permittivity and Born charges with their ground state (8 atoms, 108 k-points, further k-points of its own for the field's response): 9 s on 16 vCPUs (AMD EPYC).", "phonopy, phonon spectrum and thermal properties from given force constants (8 atoms): 3 s on 4 vCPUs (Intel Xeon).", "phonopy, phonon density of states from given force constants (8 atoms): 2 s on 4 vCPUs (Intel Xeon).", "phonopy, phonon dispersion from given force constants (8 atoms): 2 s on 4 vCPUs (Intel Xeon).", "Together these used 2.8 vCPU-hours."]}}